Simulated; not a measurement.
{"formula": "K4ReO5", "space_group": "I4", "property": "relaxed structure and formation energy", "method": {"name": "r²SCAN", "program": "dft", "known_error": "On oxides and halides in our tests, it missed measured formation enthalpies by 0.07 eV per atom and volumes by 1% on average. Its competing phases and elements may have used any of our builds. Put on one zero, their energies agreed within 0.13 meV per atom in nine of ten, but about one magnetic run in fifty ended in another state."}, "notes": ["A learned potential took the relaxation's first steps, and DFT finished it. No distortion of lower symmetry was looked for, except any that an order of spins or orbitals brings, so the crystal may be unstable against one.", "The values with spin–orbit coupling rest on a further run, with no atom moved and the spins started along c. All the others leave it out.", "The hull is built from a list of measured and predicted phases of these elements, in the same method. Most of those were relaxed by a learned potential and then loosely by DFT, which in a few left the potential's cell as it was.", "In our tests the cohesive energies of 22 transition metals missed by 0.4 eV per atom on average, and a compound carries its elements' errors in proportion.", "A label such as O1 counts that element's sites, in the structure's order.", "The formation energy is relative to bcc K, hcp Re and O₂ molecules.", "Our list of phases has no other structure of this formula, so none was compared.", "The magnetic orders were compared without spin–orbit coupling, which is strong on Re, and can change which is lowest.", "r²SCAN can choose the wrong magnetic order, or give one to a crystal that really has none."], "caution": "Some of these results are doubtful; see the notes after them.", "structure": {"cell": {"a": 7.892, "c": 5.659}, "sites": [["K", "8c", 0.0945, 0.3018, 0], ["Re", "2a", 0, 0, 0.4541], ["O", "2a", 0, 0, 0.1428], ["O", "8c", 0.0742, 0.2208, 0.5418]], "relaxed_in": "r²SCAN", "before_relaxation": {"source": "a calculated one from the Alexandria database", "space_group": "I4", "cell": {"a": 8.067, "c": 5.775}, "sites": [["K", "8c", 0.1032, 0.2983, 0], ["Re", "2a", 0, 0, 0.4576], ["O", "2a", 0, 0, 0.1475], ["O", "8c", 0.0705, 0.2196, 0.5455]]}}, "values": {"formation_energy_eV_per_atom": -1.795, "energy_above_hull_meV_per_atom": 50, "cohesive_energy_eV_per_atom": 4.31, "band_gap_eV": 0.85, "gap_is_direct": false, "least_direct_gap_eV": 0.91, "density_g_per_cm3": 3.98, "volume_Å3_per_atom": 17.62, "magnetic_order": "ferromagnetic", "kind_of_order_is_decided_in_this_method": true, "net_moment_μB_per_formula_unit": 1.0, "formation_energy_with_spin_orbit_eV_per_atom": -1.79, "band_gap_with_spin_orbit_eV": 0.76, "dimensions_of_bonding": 3, "is_polar": true, "nearest_neighbours_Å": {"Re–O": 1.76, "K–O": 2.61}, "neighbours": {"K": "6 O (4 at 2.61 to 2.68 and 2 at 3.12 to 3.14 Å)", "Re": "5 O (1 at 1.76 and 4 at 1.90 Å) [ReO₅ square pyramid]", "O1": "1 Re at 1.76 Å and 4 K at 2.62 Å", "O2": "1 Re at 1.90 Å and 5 K (3 at 2.61 to 2.68 and 2 at 3.12 to 3.14 Å)"}, "shortest_distances_of_other_pairs_Å": {"K–K": 3.47, "K–Re": 3.57}, "lowest_mixture_of_other_formulas": [{"formula": "K5ReO6", "space_group": "C2/m", "share_of_atoms": 0.8, "formation_energy_eV_per_atom": -1.845, "structure_is_by_analogy": true}, {"formula": "K2ReO3", "space_group": "P6_3/mcm", "share_of_atoms": 0.2, "formation_energy_eV_per_atom": -1.848, "structure_is_by_analogy": true}], "energy_above_that_mixture_meV_per_atom": 50}, "notes_on_the_results": {"notes": ["The relaxed crystal is itself among the listed phases, one from Alexandria.", "The band gap is indirect, from Γ to the zone-boundary point k = (0.5, 0.5, 0). Both edges of the gap belong to the majority spin. The least direct gap within one spin lies at a point near k = (0.28, 0.19, 0.04). Here k is in the reciprocal axes of the conventional cell.", "Without a U, the gap in r²SCAN of a compound with moments on an open d shell can be several times too narrow."]}, "run_times": {"relaxation_and_ground_state": ["The learned potential PET-MAD, first guess at the structure, which DFT may not use (10 atoms): 12 s on 4 vCPUs (Intel Xeon).", "r²SCAN single point, 6 runs: from 9 s (10 atoms, 96 k-points, light settings) to 28 s (10 atoms, 256 k-points, spin-polarised) on 4 vCPUs (Intel Xeon), summing to 1.8 min.", "r²SCAN single point, 3 runs (20 atoms, spin-polarised): from 9 s (48 k-points, light settings) to 38 s (128 k-points) on 16 vCPUs (Intel Xeon), summing to 72 s.", "r²SCAN relaxation (10 atoms, 96 k-points, spin-polarised, 8 steps): 16 s on 16 vCPUs (Intel Xeon).", "r²SCAN single point with band energies, 3 runs (10 atoms, 256 k-points, spin-polarised): from 10 s (bands at 17 k-points) to 31 s (bands at 107 k-points) on 16 vCPUs (Intel Xeon), summing to 54 s.", "r²SCAN single point with band energies (10 atoms, 96 k-points, bands at 19 k-points, spin-polarised): 25 s on 4 vCPUs (Intel Xeon).", "r²SCAN+SOC single point with band energies (10 atoms, 96 k-points, bands at 19 k-points): 12 s on 16 vCPUs (Intel Xeon).", "Together these used 51 vCPU-minutes."]}}